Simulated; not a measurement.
{"formula": "Ba2CaSn2Sb4", "space_group": "C2/m", "property": "relaxed structure and formation energy", "method": {"name": "r²SCAN+rVV10", "program": "dft"}, "notes": ["A learned potential took the relaxation's first steps, and DFT finished it. No distortion of lower symmetry was looked for, except any that an order of spins or orbitals brings, so the crystal may be unstable against one.", "The values with spin–orbit coupling rest on a further run, with no atom moved. All the others leave it out.", "The hull is built from a list of measured and predicted phases of these elements, in the same method. Most of those were relaxed by a learned potential and then loosely by DFT, which in a few left the potential's cell as it was.", "The states at the Fermi level are averaged over about 0.1 eV.", "A label such as Sb1 counts that element's sites, in the structure's order.", "The formation energy is relative to bcc Ba, fcc Ca, grey Sn and rhombohedral Sb.", "Our list of phases has no other structure of this formula, so none was compared."], "structure": {"cell": {"a": 16.327, "b": 5.366, "c": 7.294, "beta": 107.86}, "sites": [["Ba", "4i", 0.1373, 0, 0.6048], ["Ca", "2a", 0, 0, 0], ["Sn", "4i", 0.3409, 0, 0.9741], ["Sb", "4i", 0.2069, 0, 0.1929], ["Sb", "4i", 0.4963, 0, 0.7124]], "relaxed_in": "r²SCAN+rVV10", "before_relaxation": {"source": "a calculated one from the Alexandria database", "space_group": "C2/m", "cell": {"a": 16.595, "b": 5.512, "c": 7.206, "beta": 107.39}, "sites": [["Ba", "4i", 0.138, 0, 0.6095], ["Ca", "2a", 0, 0, 0], ["Sn", "4i", 0.3393, 0, 0.9719], ["Sb", "4i", 0.2048, 0, 0.1891], ["Sb", "4i", 0.4956, 0, 0.7124]]}}, "values": {"formation_energy_eV_per_atom": -0.773, "energy_above_hull_meV_per_atom": 56, "cohesive_energy_eV_per_atom": 3.53, "band_gap_eV": 0.0, "states_at_fermi_level_per_eV_per_atom": 0.3, "unenhanced_sommerfeld_coefficient_mJ_per_K2_per_mol_of_atoms": 0.72, "density_g_per_cm3": 5.67, "volume_Å3_per_atom": 33.79, "magnetic_order": "none", "formation_energy_with_spin_orbit_eV_per_atom": -0.774, "band_gap_with_spin_orbit_eV": 0.0, "states_at_fermi_level_with_spin_orbit_per_eV_per_atom": 0.31, "dimensions_of_bonding": 3, "is_polar": false, "nearest_neighbours_Å": {"Sn–Sb": 2.93, "Ca–Sb": 3.24, "Ba–Sb": 3.52}, "neighbours": {"Ba": "8 Sb at 3.52 to 4.09 Å, 1 Sn at 3.58 Å and 1 Ca at 4.16 Å [2 more Sn at 4.01 Å]", "Ca": "6 Sb (2 at 3.24 and 4 at 3.39 Å), 4 Sn at 3.70 Å and 2 Ba at 4.16 Å", "Sn": "5 Sb (4 at 2.93 to 3.08 and 1 at 3.61 Å), 1 Ba at 3.58 Å and 2 Ca at 3.70 Å [2 more Ba at 4.01 Å]", "Sb1": "3 Sn (2 at 2.95 and 1 at 3.08 Å), 1 Ca at 3.24 Å and 3 Ba (1 at 3.52 and 2 at 3.68 Å) [1 more Ba at 4.09 Å]", "Sb2": "2 Sn at 2.93 and 3.61 Å, 1 Sb at 3.14 Å, 2 Ca at 3.39 Å and 4 Ba at 3.77 Å"}, "lowest_mixture_of_other_formulas": [{"formula": "Ba2Sb3", "space_group": "P2_1/c", "share_of_atoms": 0.556, "formation_energy_eV_per_atom": -1.057, "structure_is_from": "the Materials Project"}, {"formula": "CaSb", "space_group": "P-62m", "share_of_atoms": 0.222, "formation_energy_eV_per_atom": -1.09, "structure_is_by_analogy": true}, {"formula": "Sn", "share_of_atoms": 0.222}], "energy_above_that_mixture_meV_per_atom": 56}, "notes_on_the_results": {"notes": ["No moments survive from a start with parallel spins."], "on_the_method": {"known_error": "On compounds with a large volume per atom in our tests, it missed measured formation enthalpies by 0.06 eV per atom and volumes by 1.7% on average. Its competing phases and elements may have used any of our builds. Put on one zero, their energies agreed within 0.13 meV per atom in nine of ten, but about one magnetic run in fifty ended in another state."}}, "run_times": {"relaxation_and_ground_state": ["The learned potential PET-MAD, first guess at the structure, which DFT may not use (9 atoms): 15 s on 4 vCPUs (AMD EPYC).", "r²SCAN+rVV10 single point, 2 runs (9 atoms): 14 s (36 k-points, spin-polarised) and 14 s (120 k-points, light settings) on 4 vCPUs (AMD EPYC).", "r²SCAN+rVV10 single point, 2 runs (9 atoms): 9 s (120 k-points, spin-polarised, light settings) and 12 s (315 k-points) on 16 vCPUs (AMD EPYC).", "r²SCAN+rVV10 relaxation, 2 runs (9 atoms): 20 s (135 k-points, 8 steps) and 23 s (315 k-points, 6 steps) on 16 vCPUs (AMD EPYC).", "r²SCAN+rVV10 single point with band energies (9 atoms, 160 k-points, bands at 216 k-points): 21 s on 16 vCPUs (AMD EPYC).", "r²SCAN+rVV10 single point with density of states (9 atoms, 72 k-points, 576-point k-mesh for the density of states): 11 s on 16 vCPUs (AMD EPYC).", "r²SCAN+rVV10+SOC single point with density of states (9 atoms, 72 k-points, 576-point k-mesh for the density of states): 51 s on 16 vCPUs (AMD EPYC).", "Together these used 42 vCPU-minutes."]}}